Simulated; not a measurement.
{"formula": "AgAsSe2", "space_group": "R-3m", "property": "surface energy and band edges", "of": {"face": "(1 1 -2 6)", "termination": "Se, with AgAs at 0.88 Å beneath it as cut"}, "method": {"name": "r²SCAN on a slab", "program": "dft"}, "notes": ["The cut isn't flat, but goes round some atoms.", "The cut breaks 11.7 As–Se (2.73 Å) and 7.8 Ag–Se (2.83 Å) bonds per nm², for the two new faces together.", "The slab is bare and stoichiometric. A learned potential (PET-OMat) chose its cut and starting positions, from which r²SCAN relaxed it, with its middle held.", "The remaining notes are on the crystal's structure and ground state.", "A real form can lie above another if it is made at high pressure or temperature. DFT can also misrank two forms, as r²SCAN puts rutile above anatase, and hcp Co above bcc.", "r²SCAN puts Cu's and Ag's filled d levels too high, so such a compound's gap is typically 0.6 to 1.1 eV too narrow, and can close."], "caution": "Some of these results are doubtful; see the notes after them.", "values": {"surface_energy_J_per_m2": null, "ionisation_energy_eV": null, "electron_affinity_eV": null}, "structure": {"cell": {"a": 3.893, "c": 19.609}, "sites": [["Ag", "3a", 0, 0, 0], ["As", "3b", 0, 0, 0.5], ["Se", "6c", 0, 0, 0.2455]], "relaxed_in": "r²SCAN", "starting_structure": "a measured one from the Crystallography Open Database", "slab": {"atoms": 40, "thickness_A": 16.7, "surface_cell": {"a": 6.74, "b": 7.93, "gamma": 73.5}}}, "ground_state": {"method": "r²SCAN", "program": "dft", "energy_above_hull_meV_per_atom": 69, "magnetic_order": "none"}, "notes_on_the_results": {"notes": ["More than 3.5 Å below the face, neighbouring atoms move 0.7 Å against each other as the slab relaxes, so it may no longer be a piece of this crystal. So its figures are unreliable, and none is given as a value.", "The remaining notes are on the crystal's structure and ground state.", "The crystal lies 69 meV per atom above another structure of this formula, one built by analogy with a form of AgAsS₂, in space group R-3."], "on_the_method": {"known_error": "None applies, since it gives no value."}}, "run_times": {"this_property": ["The learned potential PET-OMat, first guess at the structure, which DFT may not use (4 atoms): 13 s on 4 vCPUs (Intel Xeon).", "The learned potential PET-OMat, screening and relaxations of candidate slabs, 4 runs (at most 128 atoms): from 41 s (1 face) to 2.2 min (13 faces) on 16 vCPUs (AMD EPYC), summing to 5.0 min.", "r²SCAN relaxation in a fixed cell, 9 runs (cell with vacuum): from 30 s (28 atoms, 16 k-points, 5 steps) to 3.4 min (40 atoms, 12 k-points, 12 steps) on 16 vCPUs (Intel Xeon), summing to 13 min.", "r²SCAN single point, 8 runs (cell with vacuum): from 38 s (24 atoms, 32 k-points) to 1.8 min (40 atoms, 72 k-points) on 16 vCPUs (Intel Xeon), summing to 7.9 min.", "r²SCAN single point, 5 runs: from 24 s (4 atoms, 416 k-points) to 2.0 min (4 atoms, 2,448 k-points) on 4 vCPUs (Intel Xeon), summing to 4.9 min.", "r²SCAN single point with band energies, 4 runs (cell with vacuum): from 56 s (32 atoms, 32 k-points, bands at 26 k-points) to 2.7 min (40 atoms, 72 k-points, bands at 20 k-points) on 16 vCPUs (Intel Xeon), summing to 6.8 min.", "r²SCAN single point with band energies, 2 runs (4 atoms, bands at 1 k-point): 7 s (196 k-points) and 8 s (256 k-points) on 4 vCPUs (Intel Xeon).", "HSE06 single point with band energies (4 atoms, 196 k-points, bands at 8 k-points): 17 s on 16 vCPUs (AMD EPYC).", "HSE06 single point, 3 runs: from 10 s (4 atoms, 196 k-points) to 2.5 min (24 atoms, 15 k-points, cell with vacuum) on 16 vCPUs, summing to 4.9 min.", "Together these used 10 vCPU-hours.", "These runs were for 4 cuts of its faces together."]}}